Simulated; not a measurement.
{"material": "amorphous La₂O₃", "defect": "Mg in place of La", "method": "These results are calculated by density functional theory, in the hybrid HSE06 unless a key names another functional. The film is modelled by 6 periodic cells, with no surface, which were chosen from 9 for a low energy and a wide gap. First the learned potential PET-MAD-S 1.6 quenched them from the melt at about 400 K/ps, with springs to keep hot anions from pairing. r²SCAN then aged each by keeping whichever of over 100 local disturbances lowered it, and r²SCAN+rVV10 relaxed it to zero stress. Plain r²SCAN then relaxed its atoms once more. Each site is a random La atom of a cell. The film only relaxes about the defect, and isn't melted or annealed with it, so an impurity that was there during growth may be bonded otherwise. Our plane-wave PAW DFT code relaxed each charge at fixed volume and spin, first in r²SCAN (500 eV) from distorted starts and from the neighbouring charges' structures, and then in HSE06 (450 eV) from the best of those, at Γ. Spin–orbit coupling and zero-point motion are left out. Charged cells have Kumagai and Oba's correction, and vertical levels that of Gake et al., both in our own code, with the film's dielectric constants from perturbation theory in r²SCAN, at Γ in one to three of its cells.", "known_error": "In our tests, mostly on vacancies, H and main-group guests in oxides and nitrides, a site's thermodynamic level in HSE06 moved by 0.05 eV in VASP at the same structures (root mean square), by 0.2 in a cell four times as large, and by 0.2 with 60% more starts, which moved a mean of six sites by 0.1. Most hardly moved, and a few by 1 eV or more. Those starts moved HSE06's vertical levels by 0.4 eV, and formation energies in both HSE06 and r²SCAN by 0.2, apart from two sites in Si₃N₄. Where we compared them, HSE06's gaps of such cells lay from about 1.5 eV under measured ones (SiO₂ and AlN) to about 1 over (Nb₂O₅), so whether a level near an edge is in a real film's gap isn't settled.", "check_against_measurements": "In HSE06, eleven vertical levels in amorphous oxides were 0.9 eV from measured absorption, photoemission and detrapping energies (root mean square), which misses our bar of 0.6, though an absorption also has the attraction that these leave out. The error in a change was 1.2 eV, against 2.1 for predicting none. HSE06's thermodynamic levels in two silicate glasses failed against redox potentials in melts: under 80% of pairs were in order, and changes were worse than predicting none. A melt compensates each charge and these cells don't, and the errors follow the defect's charge, by about 1 eV for each unit.", "definitions": "A level is the Fermi level at which two relaxed charges are equal in energy, whatever barrier lies between them. A vertical level keeps the atoms of its first charge, and has no attraction between electron and hole. Each method's edges are its own highest filled and lowest empty levels of the same cell with nothing added. They can be tail states, and they and the film's own traps can lie on the miscoordinated atoms that a fast quench leaves. U is the level at which a charge gains an electron less that at which it loses one. It is given only at sites where every carrier is on or beside the defect, and the spin on the Mg changes in both steps with no bond between anions made or broken, so its mean needn't be the difference of the mean levels. A carrier counts as spread if under about half of it lies in a sphere of 15 atoms' volume. So small a cell can't hold a shallow, hydrogen-like state. A state with no unpaired electron is spin-restricted. Each method has its own state of each charge, which is the lowest that it found, except that one with a spread carrier has to be 0.7 eV lower to count, and one with a carrier trapped elsewhere 0.5 eV. Charges that weren't tried can be lower, as the film itself can trap further carriers. A bond is any contact within 0.45 Å of the covalent radii's sum that no third atom bridges at over 80°. Formation energies have the Fermi level at the method's own valence edge, and exchange atoms with hcp Mg and double hcp La. They leave out what the glass itself gained, where undoing the defect shows a gain. If the Mg held all the change, its formal valence would be the charge plus 3. An atom's spin or share is that in its Voronoi cell.", "charges_tried": ["0", "−1"], "site": "4 of 6", "place_angstrom": [3.42, 0.09, 6.18], "bonds_of_the_La_that_was_there_in_r2scan": "O at 2.36, O at 2.38, O at 2.43, O at 2.45, O at 2.45, O at 2.66 Å", "the_host_cells_atoms_by_number_of_bonds_in_r2scan": {"La": {"5": 1, "6": 29, "7": 12}, "O": {"3": 2, "4": 48, "5": 13}}, "structure_before_relaxing_made_from_the_r2scan_host": {"lattice_angstrom": [[11.757, 0.444, 0.135], [0.454, 12.668, -0.64], [0.139, -0.635, 12.331]], "positions_angstrom": {"La1": [8.71, 5.43, 1.19], "La2": [9.55, 11.95, 7.87], "La3": [7.86, 2.36, 2.75], "La4": [1.95, 3.36, 6.98], "La5": [11.93, 8.4, 2.04], "La6": [4.25, 1.99, 0.21], "La7": [7.84, 1.66, 11.31], "La8": [10.74, 0.7, 5.07], "La9": [5.92, 7.7, 11.26], "La10": [7.96, 8.59, 8.49], "La11": [1.58, 0.22, 9.69], "La12": [5.89, 8.88, 5.01], "La13": [4.77, 3.44, 4.09], "La14": [8.48, 4.96, 9.33], "La15": [11.64, 6.86, 7.69], "La16": [9.58, 9.23, 5.08], "La17": [0.75, 4.05, 10.49], "La18": [1.77, 1.39, 3.23], "La19": [6.97, 2.6, 7.31], "La20": [8.02, 5.66, 5.15], "La21": [7.64, 12.29, 4.85], "La22": [10.27, 7.35, 11.23], "La23": [2.16, 4.77, 1.53], "La24": [5.25, -0.96, 9.1], "La25": [11.74, 10.65, 10.45], "La26": [5.3, 6.48, 2.18], "La27": [1.14, 10.42, 6.13], "La28": [3.4, 10.69, 11.77], "La29": [4.45, 4.34, 10.56], "La30": [5.99, 12.09, 1.92], "La31": [3.02, 10.23, 2.89], "La32": [3.41, 8.79, 8.27], "La33": [8.03, 10.83, 11.3], "La34": [2.44, 7.03, 4.78], "La35": [10.4, 11.67, 1.53], "La36": [8.1, 8.89, 1.88], "La37": [10.56, 2.59, 7.92], "La38": [-0.41, 4.47, 4.18], "La39": [2.16, 7.85, -0.99], "La40": [11.33, 1.46, 12.9], "La41": [5.42, 6.02, 7.64], "O42": [1.22, 5.28, 5.9], "O43": [2.26, 9.37, 10.19], "O44": [12.27, 3.6, 2.28], "O45": [11.42, 0.79, 2.72], "O46": [8.13, 8.54, 11.21], "O47": [9.83, 7.42, 1.35], "O48": [8.14, 11.16, 1.25], "O49": [3.04, 2.19, 5.17], "O50": [7.15, 7.37, 3.6], "O51": [9.23, 4.46, 3.45], "O52": [9.61, 6.99, 8.87], "O53": [2.68, 3.68, -0.59], "O54": [0.21, 11.49, 8.22], "O55": [11.57, 2.82, 5.55], "O56": [4.14, 5.89, 12.44], "O57": [7.67, 10.12, 3.98], "O58": [8.8, 4.18, 7.06], "O59": [11.78, 2.26, 10.63], "O60": [3.45, 11.12, 7.32], "O61": [9.78, 4.99, 11.3], "O62": [6.14, 4.03, 8.84], "O63": [3.19, -0.22, 2.12], "O64": [0.87, 6.11, 3.08], "O65": [4.05, 6.95, 9.64], "O66": [11.14, 9.86, 0.01], "O67": [1.39, 9.01, 4.0], "O68": [4.2, 7.62, 6.37], "O69": [7.09, 7.39, 6.56], "O70": [13.69, 14.31, 7.12], "O71": [5.5, 10.52, 0.1], "O72": [5.76, 9.51, 9.17], "O73": [6.49, 4.34, 2.66], "O74": [6.12, 1.35, 4.09], "O75": [7.22, -0.28, 10.12], "O76": [0.99, 5.61, 12.44], "O77": [6.4, 1.03, 0.96], "O78": [5.87, 2.76, 11.55], "O79": [8.88, 1.02, 6.71], "O80": [3.78, -0.25, 10.81], "O81": [12.29, 7.08, 9.96], "O82": [5.61, 0.5, 7.2], "O83": [6.84, 6.63, 9.42], "O84": [1.34, 8.31, 6.98], "O85": [6.98, 7.05, 0.62], "O86": [3.42, 2.74, 2.22], "O87": [8.81, 0.43, 3.86], "O88": [9.71, -0.54, 12.38], "O89": [10.12, 6.95, 5.48], "O90": [10.69, 11.2, 5.74], "O91": [6.01, 4.39, 5.95], "O92": [0.95, -0.69, 11.87], "O93": [3.63, 5.39, 3.43], "O94": [8.66, 2.35, 9.26], "O95": [4.29, 8.31, 3.43], "O96": [7.96, 10.53, 6.83], "O97": [9.0, 3.03, 0.78], "O98": [5.02, 11.23, 4.12], "O99": [2.27, 9.46, 0.83], "O100": [10.22, 9.7, 2.94], "O101": [9.67, 10.15, 9.38], "O102": [11.62, 4.51, 8.41], "O103": [2.73, 4.11, 9.02], "O104": [1.92, 11.98, 4.32], "Mg105": [3.42, 0.09, 6.18]}}, "gap_in_hse06_ev": 4.81, "gap_in_r2scan_ev": 3.78, "levels": [{"charges": "0/−1", "above_valence_edge_in_hse06_ev": 0.7, "below_conduction_edge_in_hse06_ev": 4.12, "above_valence_edge_in_r2scan_ev": 0.42, "notes_on_hse06": ["Here the spin changes on the atoms beside the Mg, and hardly on the Mg itself."]}], "vertical_levels": [{"from_charge": "0", "to_charge": "−1", "above_valence_edge_in_hse06_ev": 1.84, "below_conduction_edge_in_hse06_ev": 2.97}], "states_in_hse06": [{"charge": "0", "unpaired_electrons": 1, "carriers": "on or beside the defect", "lowest_of_the_charges_tried_at_fermi_levels": "below 0.70 eV", "formation_energy_in_r2scan_ev": 4.28, "bonds_of_the_added_Mg": "O at 2.03, O at 2.03, O at 2.06, O at 2.14 Å", "atoms_with_most_spin": [{"atom": "O104", "spin": 0.83, "from_the_added_atom_angstrom": 2.8, "bonds": "La at 2.55, La at 2.61, La at 2.67, La at 2.67 Å"}], "other_minima": [{"uncorrected_energy_over_this_in_hse06_ev": -0.34, "unpaired_electrons": 1, "carriers": "some trapped elsewhere in the film"}, {"uncorrected_energy_over_this_in_hse06_ev": -0.13, "unpaired_electrons": 1, "carriers": "some trapped elsewhere in the film"}], "unpaired_electrons_tried_in_either_method": [1], "starts": {"HSE06": 4, "r²SCAN": 10}, "largest_force_ev_per_angstrom": 0.012, "relaxed_positions_of_atoms_that_moved_over_0.15_angstrom": {"La3": [7.93, 2.48, 2.86], "La4": [1.7, 3.0, 6.84], "La6": [4.03, 1.96, 0.2], "La7": [7.61, 1.59, 11.43], "La8": [10.74, 0.9, 5.37], "La11": [1.47, 0.31, 9.56], "La14": [8.33, 5.08, 9.38], "La16": [9.77, 9.28, 5.16], "La24": [5.12, -0.84, 9.02], "La27": [1.3, 10.5, 6.21], "La29": [4.26, 4.2, 10.43], "La31": [3.17, 10.18, 2.83], "La35": [10.36, 11.74, 1.68], "La37": [10.29, 2.65, 8.38], "O44": [12.22, 3.67, 2.16], "O49": [3.14, 1.71, 5.32], "O53": [2.53, 3.67, -0.51], "O54": [0.36, 11.28, 8.34], "O55": [11.92, 2.9, 5.09], "O57": [7.79, 10.04, 4.11], "O58": [8.65, 4.22, 7.19], "O59": [11.55, 2.27, 10.53], "O60": [3.42, 11.58, 7.04], "O62": [5.93, 4.12, 8.82], "O65": [3.88, 6.8, 9.46], "O67": [1.52, 9.13, 4.0], "O70": [12.56, 14.15, 6.94], "O72": [5.6, 9.58, 8.81], "O77": [6.21, 0.94, 0.8], "O78": [5.63, 2.68, 11.49], "O79": [8.84, 1.07, 6.92], "O80": [3.65, -0.23, 10.72], "O82": [5.62, 0.45, 7.06], "O87": [8.9, 0.53, 4.02], "O90": [10.87, 11.3, 5.77], "O92": [0.95, -0.58, 11.74], "O94": [8.25, 2.55, 9.47], "O96": [8.29, 10.42, 6.82], "O103": [2.53, 3.34, 9.01], "Mg105": [3.89, -0.03, 6.06]}}, {"charge": "−1", "unpaired_electrons": 0, "lowest_of_the_charges_tried_at_fermi_levels": "above 0.70 eV", "formation_energy_in_r2scan_ev": 4.7, "correction_included_in_hse06_ev": 0.27, "bonds_of_the_added_Mg": "O at 2.06, O at 2.09, O at 2.22, O at 2.23, O at 2.35 Å", "unpaired_electrons_tried_in_either_method": [0], "starts": {"HSE06": 2, "r²SCAN": 8}, "largest_force_ev_per_angstrom": 0.013, "relaxed_positions_of_atoms_that_moved_over_0.15_angstrom": {"La4": [1.74, 3.04, 6.86], "La6": [4.07, 1.96, 0.21], "La7": [7.65, 1.6, 11.41], "La8": [10.74, 0.87, 5.31], "La11": [1.45, 0.27, 9.58], "La14": [8.36, 5.08, 9.35], "La16": [9.78, 9.3, 5.14], "La18": [1.76, 1.3, 3.39], "La24": [5.12, -0.82, 9.0], "La27": [1.33, 10.56, 6.09], "La29": [4.31, 4.24, 10.47], "La35": [10.35, 11.73, 1.67], "La37": [10.34, 2.64, 8.33], "O49": [3.2, 1.85, 5.36], "O54": [0.32, 11.31, 8.33], "O55": [11.91, 2.88, 5.15], "O56": [4.26, 5.92, 12.33], "O57": [7.8, 10.03, 4.1], "O58": [8.68, 4.22, 7.16], "O59": [11.59, 2.28, 10.56], "O60": [3.44, 11.44, 7.12], "O62": [5.96, 4.11, 8.81], "O65": [3.92, 6.87, 9.48], "O70": [12.69, 14.2, 7.01], "O71": [5.46, 10.51, -0.06], "O72": [5.64, 9.59, 8.81], "O77": [6.25, 0.96, 0.82], "O78": [5.67, 2.69, 11.49], "O79": [8.87, 1.09, 6.89], "O87": [8.87, 0.51, 4.01], "O90": [10.87, 11.32, 5.73], "O94": [8.31, 2.54, 9.45], "O96": [8.3, 10.42, 6.8], "O98": [5.17, 11.29, 4.11], "O103": [2.57, 3.55, 9.02], "O104": [2.17, 11.97, 4.32], "Mg105": [3.62, -0.11, 5.95]}}]}